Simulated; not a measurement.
{"formula": "LaTiO3", "space_group": "Pm-3m", "property": "core-level binding energy in X-ray photoemission", "of": {"line": "O 1s"}, "method": {"name": "r²SCAN+U (U = 1.4 eV on Ti) without the valence electrons' spin–orbit coupling, with a core electron lifted to the Fermi level on one atom in a supercell of 40 atoms, and the valence electrons relaxed (ΔSCF)", "program": "dft", "known_error": "We have set no line with a U against a measurement. Without one, r²SCAN's own energies in crystals with a gap were usually too high, by up to 1.3 eV for a 1s line and 3.8 for others."}, "notes": ["The spins were started in the crystal's ferromagnetic order.", "The energies are the calculation's own, with no measured line to set their scale. In the supercell, the DFT code's search for a lower state of the electrons was off. Satellites, vibrations and surfaces are left out.", "The remaining notes are on the crystal's structure and ground state.", "A real form can lie above another if it is made at high pressure or temperature. DFT can also misrank two forms, as r²SCAN puts rutile above anatase, and hcp Co above bcc.", "r²SCAN+U can choose the wrong magnetic order, or give one to a crystal that really has none.", "A U can give moments to a compound with one d electron that really has none, as it does the metal SrVO₃, and VO₂, whose ions really pair."], "caution": "Some of these results are doubtful; see the notes after them.", "structure": {"cell": {"a": 3.946}, "sites": [["La", "1a", 0, 0, 0], ["Ti", "1b", 0.5, 0.5, 0.5], ["O", "3c", 0, 0.5, 0.5]], "relaxed_in": "r²SCAN+U (U = 1.4 eV on Ti)", "starting_structure": "a calculated one from the Materials Project"}, "values": {"binding_energy_from_the_fermi_level_eV": null, "counted_from": "the Fermi level"}, "ground_state": {"method": "r²SCAN+U", "program": "dft", "energy_above_hull_meV_per_atom": 107, "magnetic_order": "ferromagnetic", "kind_of_order_is_decided_in_this_method": false}, "notes_on_the_results": {"notes": ["A magnetic oxide or halide that has no gap here may be a false metal, whose orbitals can rearrange throughout the supercell once the hole lowers the symmetry, and so make the hole too cheap. A check of that in a cell of another size gave no result, so these numbers aren't counted as this crystal's values.", "These are the figures that aren't counted. O 531.09 eV.", "The DFT code warns that with a hole the electrons may not have ended in the intended state or in the lowest, so that energy is less sure.", "The remaining notes are on the crystal's structure and ground state.", "The crystal lies 107 meV per atom above another structure of this formula, a measured one (COD 1532652) in space group Pnma.", "The magnetic order is undecided, since the lowest states are too close to rank with confidence.", "The crystal comes out as a metal with its U, which suits insulators: a U favours moments, and an order of charges or orbitals that would open a gap can be missed."]}, "run_times": {"this_property": ["r²SCAN+U single point (5 atoms, 432 k-points, spin-polarised): 17 s on 4 vCPUs (Intel Xeon).", "r²SCAN+U ΔSCF core-level binding energy from a ground state and a core-hole run (40 atoms, 54 k-points, spin-polarised): 54 s on 16 vCPUs (AMD EPYC).", "r²SCAN single point, 2 runs (5 atoms, 432 k-points, spin-polarised): 12 to 17 s each on 4 vCPUs (Intel Xeon).", "r²SCAN ΔSCF core-level binding energy from a ground state and a core-hole run (40 atoms, 54 k-points, spin-polarised): 87 s on 16 vCPUs (AMD EPYC).", "r²SCAN+U ΔSCF core-level binding energy from a ground state and a core-hole run, with its SCF unconverged (20 atoms, 5×5×5 k-mesh, spin-polarised): 54 s on 16 vCPUs (AMD EPYC).", "Together these used 55 vCPU-minutes."]}}